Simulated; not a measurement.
{"property": "core-level binding energies and their shifts (XPS)", "surface": "bare C54-TiSi₂(001)", "species": "AlCl3 (aluminium trichloride), after a reaction on the surface. 3 of its Cl are each bonded to 1 Ti of the surface; its Al is bonded to 2 Si and 2 Ti of the surface. It has gone into one of the slab's bonds. Within the slab 2 Si–Si and 2 Si–Ti bonds opened and 1 Si–Ti and 1 Si–Si bonds formed.", "structure_from": "r²SCAN+rVV10 in our DFT code relaxed it, after a search with a learned potential. That search was for the whole adsorbate and met this product on the way, so other products may lie lower, and the barrier to it wasn't calculated. In that functional it lies at -3.14 eV from the clean slab and the free adsorbate.", "series": ["Core levels of the products of the adsorption of the methylaluminium chlorides on bare C54-TiSi₂(001), changing the number of Cl", "Core levels of the products of the adsorption of compounds of Al on bare C54-TiSi₂(001), changing the ligands", "Core levels of the products of the adsorption of the compounds MCl3 on bare C54-TiSi₂(001), changing the central atom M", "Core levels of the products of the adsorption of AlCl3 on bare silicides and aluminides, changing the compound"], "slab": "The slab was cut from the bulk crystal, with 4 atomic layers. The lowest 2 are held at the bulk's places. Here its cell has 32 Ti, 64 Si, Al and 3 Cl in all, on 1.57 nm², which makes 0.64 of the added species per nm². This four-layer slab takes a slight (2×1) distortion, which is calculated and not a measured one. The clean face is metastable, as a rearranged form of a slab of 96 atoms lies about 1.1 eV lower in r²SCAN+rVV10.", "definition": "A binding energy is the energy that takes one electron out of that atom's core shell, with the other electrons relaxed and the nuclei held, as in the main line of an X-ray photoelectron spectrum (XPS). It counts from the Fermi level. For a shift from a gas, the clean face's work function is added. A shift is this line less the other, so that a positive one is a higher binding energy. Its initial-state part is the change in the depth of the shell's Kohn–Sham level without a hole, and its final-state part is the rest, which is negative where the hole is better screened. Satellites, multiplets and vibrations are left out.", "method": "Plane-wave PAW DFT in VASP 6.6.1, in r²SCAN, RPBE and PBEsol, all on that one structure, with a cutoff of 450 eV, real-space projectors, Gaussian smearing of 0.15 eV, a Γ-centred 3×3 mesh, and the Coulomb kernel cut off across the vacuum. The PAW files are Ti_sv, Si_GW, Al_GW and Cl_GW. Each energy is the difference of two self-consistent total energies, with and without the hole (ΔSCF). The hole is spherical and has no spin, and the rest of the core is frozen. The runs have no spin. The electron goes to the Fermi level. Our own classical correction, for a charge and its mirror image with the calculated dipole, takes out the repulsion of the hole's periodic images. Charges are Bader's, from critic2, and count the hole's own. They're only a rough guide to a shift, since a hole makes its atom's basin swell, and the border between two atoms of one element moves easily. So a species' gain of Bader electrons overstates what the hole draws from the slab, most of all where its atom is bonded to the surface. A bond here is a distance within about 0.4 Å of the sum of two covalent radii.", "scale": "The calculation gives only differences, so each functional is made to match one measured line of each element, which no shift depends on: Al 2p3/2 at 72.7 eV from the Fermi level in aluminium (as given by Preobrajenski et al., 2021); Cl 2p3/2 at 207.39 eV in HCl gas (as given by Beach, 1985); Ti 2p3/2 at 453.8 eV from the Fermi level in titanium (as given by the X-Ray Data Booklet); Si 2p3/2 at 107.1 eV in SiH4 gas (our estimate from the 107.3 eV that Ozaki et al., 2016 give for Si 2p, which we take for the doublet's centre).", "known_errors": "Our lab check was on faces of metals, clean and with atoms or small molecules. r²SCAN missed 19 measured shifts of the substrate's own top atoms by 0.07 eV on average, or 20% of their mean size (RPBE by 0.06 eV and PBEsol by 0.06 eV), and by 0.1 at most, and had the right sign in 15 of the 15 of 0.2 eV or more. It missed 34 binding energies by 0.20 eV on average, or 0.05% (RPBE by 0.26 eV and PBEsol by 0.27 eV), and by 0.7 at most. In a change of those from one species or surface to another it missed by 0.29 eV, or 23% of the changes' mean size. That met our own marks. It had no case like this one, with such a species on this sort of substrate, so these values' errors may be larger. The scale of Al and Ti is set in a metallic crystal, and carries over to other materials less well. On such scales r²SCAN's binding energies of gases were off from measurements by -0.1 to +0.1 eV for Sn, -1.2 to -0.3 eV for Ti, -1.1 to -0.3 eV for Cr, +0.3 to +0.4 eV for Fe and +0.2 to +0.9 eV for Co (at most 0.3%), and no other element was tested. A distance between such a line and another element's has that error too, and shifts between like compounds should be surer. On the molecules by which we chose the PAW files, r²SCAN's shifts differed on average from those of all-electron PySCF, whose whole core relaxes, by 0.15 eV for Al (6%; 6 molecules; 0.09 eV in the final-state part alone), 0.09 eV for Cl (3%; 7 molecules; 0.03 eV in the final-state part alone), 0.09 eV for Ti (3%; 3 molecules; 0.10 eV in the final-state part alone) and 0.18 eV for Si (7%; 6 molecules; 0.11 eV in the final-state part alone). In tests on Al, Cu or Ru, a line moved by 0.02 eV on average and 0.07 at most with the holes twice as far apart, at the same coverage (6 holes, in PBEsol); by 0.01 eV on average and 0.02 at most with a finer k-mesh (6 holes, in PBEsol); by 0.04 eV on average and 0.14 at most with a cutoff of 600 eV and exact projectors (6 holes, in r²SCAN). At the top of a tall species the holes' distance moved one by 0.11 eV. No thicker slab of a metal was tested. No shift of a surface species from a free molecule was checked against measurements, and such a one also has the error of the face's vacuum level. The lines are for this coverage, and include the field of the species in the other cells. In three PBEsol tests outside metals, a quarter of the coverage moved a line by 0.14 to 0.37 eV, or 14 to 27% of the species' change to the vacuum level. A line also depends on its structure: bonds 0.02 Å shorter moved one molecule's Hf 4f by 0.22 eV.", "not_calculated": "The lines of 1 further sort of atom in or beside the species.", "substrate": {"about": "Its own lines are of a hole in a supercell of 108 atoms of the bulk crystal, at the slab's calculated lattice. The scales' crystals have lattices of their own, so even a pure metal's line can differ a little from the one that sets its scale.", "binding_energy_eV": {"Ti 2p3/2": {"r²SCAN": 453.35, "RPBE": 453.39, "PBEsol": 453.36}, "Si 2p3/2": {"r²SCAN": 98.97, "RPBE": 99.08, "PBEsol": 99.16}}, "clean_face's_work_function_eV": {"r²SCAN": 3.76, "RPBE": 3.66, "PBEsol": 3.84}, "work_function_with_the_species_in_r²SCAN_eV": 4.27}, "lines": [{"line": "Al 2p3/2", "atom": "Al1", "which_is": "Al in AlCl3, bonded to 3 Cl, and to 2 Si and 2 Ti of the surface", "atoms_like_it_with_itself": 1, "bond_lengths_ang": {"Cl": [2.29, 2.31, 2.32], "surface Si": [2.57, 2.65], "surface Ti": [2.89, 3.04]}, "height_over_the_clean_face's_outermost_heavy_atom_ang": 1.3, "binding_energy_eV": {"r²SCAN": 74.47, "RPBE": 74.36, "PBEsol": 74.3}, "shifts": [{"from": "free AlCl3's Al bonded to 3 Cl", "eV": {"r²SCAN": -4.4, "RPBE": -4.37, "PBEsol": -4.26}, "initial-state_part_in_r²SCAN_eV": -1.01, "final-state_part_in_r²SCAN_eV": -3.39}], "in_r²SCAN": {"bader_charge_without_and_with_the_hole_e": [2.05, 1.17], "species'_gain_of_bader_electrons_with_the_hole": 1.61, "correction_for_the_hole's_images_already_included_eV": 0.0}}, {"line": "Cl 2p3/2", "atom": "Cl2", "which_is": "Cl in AlCl3, bonded to Al, and to Ti of the surface", "atoms_like_it_with_itself": 3, "bond_lengths_ang": {"Al": [2.32], "surface Ti": [2.51]}, "height_over_the_clean_face's_outermost_heavy_atom_ang": 2.3, "binding_energy_eV": {"r²SCAN": 199.34, "RPBE": 199.31, "PBEsol": 199.35}, "shifts": [{"from": "free AlCl3's Cl bonded to Al", "eV": {"r²SCAN": -3.33, "RPBE": -3.38, "PBEsol": -3.24}, "initial-state_part_in_r²SCAN_eV": -0.56, "final-state_part_in_r²SCAN_eV": -2.77}], "in_r²SCAN": {"bader_charge_without_and_with_the_hole_e": [-0.78, -0.09], "species'_gain_of_bader_electrons_with_the_hole": 0.47, "range_of_the_like_atoms'_initial-state_shifts_from_this_one_eV": [-0.08, 0.07], "correction_for_the_hole's_images_already_included_eV": -0.02}}, {"line": "Ti 2p3/2", "atom": "Ti3", "which_is": "surface Ti bonded to 8 Si, and to Cl and Al of the species", "atoms_like_it_with_itself": 1, "bond_lengths_ang": {"Si": "2.56 to 2.86", "species Cl": [2.56], "species Al": [3.04]}, "height_over_the_clean_face's_outermost_heavy_atom_ang": 0.1, "binding_energy_eV": {"r²SCAN": 454.16, "RPBE": 454.12, "PBEsol": 454.09}, "shifts": [{"from": "the substrate's own line", "eV": {"r²SCAN": 0.8, "RPBE": 0.73, "PBEsol": 0.73}, "initial-state_part_in_r²SCAN_eV": 1.25, "final-state_part_in_r²SCAN_eV": -0.45}], "in_r²SCAN": {"bader_charge_without_and_with_the_hole_e": [1.33, 0.93], "correction_for_the_hole's_images_already_included_eV": 0.0}}, {"line": "Si 2p3/2", "atom": "Si4", "which_is": "surface Si bonded to Si and 4 Ti, and to Al of the species", "atoms_like_it_with_itself": 1, "bond_lengths_ang": {"Si": [2.36], "Ti": [2.57, 2.58, 2.81, 2.86], "species Al": [2.65]}, "height_over_the_clean_face's_outermost_heavy_atom_ang": -0.2, "binding_energy_eV": {"r²SCAN": 98.94, "RPBE": 99.05, "PBEsol": 99.18}, "shifts": [{"from": "the substrate's own line", "eV": {"r²SCAN": -0.04, "RPBE": -0.03, "PBEsol": 0.02}, "initial-state_part_in_r²SCAN_eV": 0.08, "final-state_part_in_r²SCAN_eV": -0.12}], "in_r²SCAN": {"bader_charge_without_and_with_the_hole_e": [-0.87, -1.4], "correction_for_the_hole's_images_already_included_eV": 0.0}}, {"line": "Ti 2p3/2", "atom": "Ti5", "which_is": "surface Ti bonded to 7 Si, and to Cl and Al of the species", "atoms_like_it_with_itself": 1, "bond_lengths_ang": {"Si": "2.58 to 2.82", "species Cl": [2.46], "species Al": [2.89]}, "height_over_the_clean_face's_outermost_heavy_atom_ang": 0.1, "binding_energy_eV": {"r²SCAN": 453.98, "RPBE": 453.97, "PBEsol": 453.93}, "shifts": [{"from": "the substrate's own line", "eV": {"r²SCAN": 0.63, "RPBE": 0.57, "PBEsol": 0.57}, "initial-state_part_in_r²SCAN_eV": 0.95, "final-state_part_in_r²SCAN_eV": -0.32}], "in_r²SCAN": {"bader_charge_without_and_with_the_hole_e": [1.27, 0.87], "correction_for_the_hole's_images_already_included_eV": 0.0}}, {"line": "Ti 2p3/2", "atom": "Ti6", "which_is": "surface Ti bonded to 7 Si, and to Cl of the species", "atoms_like_it_with_itself": 1, "bond_lengths_ang": {"Si": "2.56 to 2.86", "species Cl": [2.51]}, "height_over_the_clean_face's_outermost_heavy_atom_ang": 0.1, "binding_energy_eV": {"r²SCAN": 454.02, "RPBE": 454.01, "PBEsol": 453.97}, "shifts": [{"from": "the substrate's own line", "eV": {"r²SCAN": 0.67, "RPBE": 0.61, "PBEsol": 0.61}, "initial-state_part_in_r²SCAN_eV": 1.03, "final-state_part_in_r²SCAN_eV": -0.36}], "in_r²SCAN": {"bader_charge_without_and_with_the_hole_e": [1.31, 0.91], "correction_for_the_hole's_images_already_included_eV": 0.0}}], "agreement_of_the_functionals": {"shifts_whose_sign_they_agree_on": 5, "shifts_whose_sign_they_disagree_on": 0, "other_shifts_within_0.1_eV_of_zero_in_one_or_more": 1, "their_mean_span": "0.09 eV, or 5% of the shifts' mean size"}, "clean_face's_top_atoms'_binding_energies_in_r²SCAN_eV": ["Si bonded to 2 Si and 4 Ti, 0.1 Å deep: 99.04", "Ti bonded to 8 Si, 0.1 Å deep: 453.74", "Ti bonded to 10 Si, 2.2 Å deep: 453.35", "Ti bonded to 10 Si, 2.1 Å deep: 453.68", "Si bonded to 2 Si and 5 Ti, 2.2 Å deep: 99.11"], "structure": {"about": "In Å, with z along the outward normal. The atoms with lines are numbered, and the rest of the species and the slab's nearest atoms follow.", "cell_ang": [[12.547, 0.0, 0.0], [-1.763, 12.492, 0.0], [0.0, 0.0, 19.0]], "atoms": ["Al1 0.00 0.00 0.00", "Cl2 2.06 -0.37 1.01", "Ti3 -0.59 2.72 -1.22", "Si4 -2.16 0.35 -1.48", "Ti5 -1.49 -2.14 -1.25", "Ti6 3.15 -0.53 -1.24", "Cl -0.66 1.84 1.19", "Cl -1.02 -1.73 1.13", "Si -1.82 -0.79 -3.52", "Si 1.34 1.16 -1.86", "Ti -2.74 1.91 -3.44", "Si -0.93 -3.34 -3.48", "Si 3.88 -3.02 -1.41", "Si 3.58 -1.77 -3.51", "Si -0.98 4.06 -3.45", "Si -3.22 -4.12 -1.39", "Si -4.15 -1.44 -1.44", "Si 2.81 0.72 -3.59", "Si -0.19 1.50 -3.58", "Si 4.92 1.52 -1.30", "Si 5.86 -0.85 -1.36", "Si -0.54 -4.69 -1.38", "Si 1.02 4.95 -1.37", "Si 2.12 3.05 -0.66", "Si -3.29 3.41 -1.41", "Ti -4.87 1.11 -1.44", "Si 1.27 -2.68 -1.48", "Si -1.49 5.41 -1.31", "Si -4.48 -0.22 -3.54", "Ti -3.65 -2.79 -3.54", "Ti 0.84 -1.20 -3.46", "Ti 1.75 3.46 -3.43"]}, "run_times": ["the ground state of a slab in VASP, in PBEsol and then RPBE and then r²SCAN (100 atoms): 2,024 s on 16 vCPUs (AMD EPYC).", "a core hole of a slab in VASP, in PBEsol and then RPBE and then r²SCAN, 6 runs (100 atoms): 1,801 to 8,318 s each on 16 vCPUs (AMD EPYC, Intel Xeon)."]}